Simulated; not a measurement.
{"formula": "La4Co2Ni", "space_group": "I-42d", "property": "electric field gradients and quadrupole couplings", "method": {"name": "r²SCAN", "program": "our DFT code", "known_error": "In our tests on 74 crystals, 83 quadrupole couplings of various elements lay typically 10% from the measured ones, and within 25% four times in five, though small ones can be far off."}, "notes": ["The gradients are for atoms at rest. Vzz is the tensor's principal value of largest size. A coupling is the size of eQVzz/h, for the isotope's tabulated quadrupole moment Q (Stone, IAEA, INDC(NDS)-0833, 2021).", "The gradient at Ni is less sure than the known error says. In our repeats of gradients over 0.3 × 10²¹ V/m² that passed our other checks, our DFT code's and VASP's sizes differed by over a quarter at 17 of 48 sites of Ni and 12 of 44 of Ir, against 4% of all others.", "The remaining notes are on the crystal's structure and ground state.", "r²SCAN puts the magnetic metals Cr, Fe and Co too low in energy beside many of their compounds, so one that has been made can seem unstable, most of all where that element is among its competing phases."], "caution": "Some of these results are doubtful; see the notes after them.", "structure": {"cell": {"a": 8.901, "c": 8.51}, "sites": [["La", "16e", 0.0531, 0.1974, 0.3313], ["Co", "8d", 0.3663, 0.25, 0.125], ["Ni", "4a", 0, 0, 0]], "relaxed_in": "r²SCAN", "starting_structure": "a calculated one from the Alexandria database"}, "values": {"sites": {"La": {"Vzz_1e21_V_per_m2": -6.14, "asymmetry": 0.84, "isotope": "139La", "quadrupole_coupling_size_MHz": 30.6, "highest_NQR_line_MHz": 6.06}, "Co": {"Vzz_1e21_V_per_m2": -8.02, "asymmetry": 0.42, "Vzz_axis": "at right angles to c", "isotope": "59Co", "quadrupole_coupling_size_MHz": 81.4, "highest_NQR_line_MHz": 17.1}, "Ni": {"Vzz_1e21_V_per_m2": -6.61, "asymmetry": 0.0, "isotope": "61Ni", "quadrupole_coupling_size_MHz": 25.9, "highest_NQR_line_MHz": 12.9}}}, "ground_state": {"method": "r²SCAN", "program": "our DFT code", "energy_above_hull_meV_per_atom": 134, "magnetic_order": "none"}, "notes_on_the_results": {"notes": ["By Löwdin's projections, Co's d orbitals hold 8.04 electrons, and dxy + dx²−y² − (dxz + dyz)/2 − dz² is −0.02, with z along the axis of Vzz. These counts move charge from anions to cations, so they compare only between sites with like neighbours, and to about 0.03 electron. A positive imbalance makes Vzz more positive, but uneven p orbitals, which aren't counted, often outweigh it.", "At La and Ni, a coarser mesh of k-points may change the gradient by up to a quarter, or by 0.04 × 10²¹ V/m² where it is small.", "Where the asymmetry is near 1, Vzz's sign and axis say little."]}, "run_times": {"this_property": ["Our DFT code, r²SCAN single point with electric field gradients (14 atoms, 576 k-points): 28 s on 16 vCPUs (AMD EPYC).", "Our DFT code, r²SCAN single point with electric field gradients (14 atoms, 256 k-points): 1.7 min on 4 vCPUs (Intel Xeon).", "Our DFT code, r²SCAN single point (14 atoms, 256 k-points): 2.5 min on 4 vCPUs (Intel Xeon).", "Together these used 24 vCPU-minutes."]}}